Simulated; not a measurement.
{"formula": "Rb2PbMnI6", "space_group": "R-3", "property": "altermagnetism and spin splitting", "method": {"name": "r²SCAN+U+rVV10 (U = 1.7 eV on Mn)", "program": "dft", "known_error": "Its classing of a given order agreed with a second analysis for all 137 antiferromagnets in our tests, so it is as sure as the calculated order and structure."}, "notes": ["These values belong to the calculated collinear order, which may well not be the real one, and another order would have others.", "The values leave out spin–orbit coupling.", "The remaining notes are on the crystal's structure and ground state.", "In our tests on five chlorides and bromides, the gap in r²SCAN with a U was up to 1.5 eV too narrow.", "With spin–orbit coupling a gap in r²SCAN+U+rVV10 is usually too narrow, so it needn't be nearer the real one than the gap without.", "r²SCAN+U+rVV10 can choose the wrong magnetic order, or give one to a crystal that really has none."], "caution": "The crystal's structure or ground state is in some doubt; see the notes after the results.", "structure": {"cell": {"a": 8.549, "c": 19.907}, "sites": [["Rb", "6c", 0, 0, 0.2585], ["Pb", "3a", 0, 0, 0], ["Mn", "3b", 0, 0, 0.5], ["I", "18f", 0.0207, 0.4329, 0.2485]], "relaxed_in": "r²SCAN+U+rVV10 (U = 1.7 eV on Mn)", "starting_structure": "a calculated one from the Alexandria database"}, "values": {"is_altermagnet": false, "largest_spin_moment_within_a_sphere_μB": 4.61}, "ground_state": {"method": "r²SCAN+U+rVV10", "program": "dft", "energy_above_hull_meV_per_atom": 43, "magnetic_order": "antiferromagnetic"}, "notes_on_the_results": {"notes": ["In the calculated order, spins are opposed in 1/3 of the Mn–Mn pairs at 8.27 Å and in 2/3 at 8.55 Å. The real crystal's pattern can be another.", "It isn't an altermagnet, since a translation takes one spin's atoms to the other's, which makes the two spins' bands the same at every k-point. None of the orders that were searched is one.", "The remaining notes are on the crystal's structure and ground state.", "The ground state's band edges weren't searched for again with spin–orbit coupling, so its gap with that may be too wide."]}}